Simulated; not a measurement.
{"formula": "Er2Co7B3", "space_group": "P6/mmm", "property": "electric field gradients and quadrupole couplings", "method": {"name": "r²SCAN", "program": "our DFT code", "known_error": "In our tests on 74 crystals, none a known magnet or with a U, 83 quadrupole couplings lay typically 10% from the measured ones, but small ones can be far off, and in four salts with nearly degenerate d orbitals Fe's Mössbauer splittings were mostly 1.6 to 3 times too large."}, "notes": ["The gradients are for atoms at rest. Vzz is the tensor's principal value of largest size. A coupling is the size of eQVzz/h, for the isotope's tabulated quadrupole moment Q (Stone, IAEA, INDC(NDS)-0833, 2021). A site's number counts its element's sites in the structure's order.", "The gradients are those of the magnetic state, whose order, uneven filling of the orbitals or slight distortion can give a site a gradient or an asymmetry that the structure's symmetry forbids. Where it makes a site's atoms differ, the largest is given. An NQR line leaves out the hyperfine field of that order, which would split it.", "In our tests on five metals of lanthanides with 4f in the core, each relaxed in both codes, our DFT code's and VASP's gradients at atoms other than the lanthanide and Pt differed by up to a quarter, and small ones and their asymmetries by more.", "Any hyperfine field from the 4f moments of Er is left out.", "The remaining notes are on the crystal's structure and ground state.", "Er is calculated as trivalent, with its 4f electrons held in the core, so their moment and levels are left out. Its PAW file is pslibrary's, regenerated with an added f projector that was set by agreement with VASP.", "r²SCAN puts the magnetic metals Cr, Fe and Co too low in energy beside many of their compounds, so one that has been made can seem unstable, most of all where that element is among its competing phases.", "r²SCAN can give a metal moments that are too large, or that the real one lacks, and can choose the wrong order."], "caution": "Some of these results are doubtful; see the notes after them.", "structure": {"cell": {"a": 4.994, "c": 12.578}, "sites": [["Er", "1a", 0, 0, 0], ["Er", "1b", 0, 0, 0.5], ["Er", "2e", 0, 0, 0.2637], ["Co", "2c", "1/3", "2/3", 0], ["Co", "6i", 0.5, 0, 0.1532], ["Co", "6i", 0.5, 0, 0.385], ["B", "2d", "1/3", "2/3", 0.5], ["B", "4h", "1/3", "2/3", 0.2705]], "relaxed_in": "r²SCAN", "starting_structure": "a calculated one from the Materials Project"}, "values": {"sites": {"Er1": {"Vzz_1e21_V_per_m2": null}, "Er2": {"Vzz_1e21_V_per_m2": null}, "Er3": {"Vzz_1e21_V_per_m2": null}, "Co1": {"Vzz_1e21_V_per_m2": -4.94, "asymmetry": 0.0, "isotope": "59Co", "quadrupole_coupling_size_MHz": 50.2, "highest_NQR_line_MHz": 10.8}, "Co2": {"Vzz_1e21_V_per_m2": 1.08, "asymmetry": 0.08, "isotope": "59Co", "quadrupole_coupling_size_MHz": 11.0, "highest_NQR_line_MHz": 2.36}, "Co3": {"Vzz_1e21_V_per_m2": 3.1, "asymmetry": 0.77, "isotope": "59Co", "quadrupole_coupling_size_MHz": 31.5, "highest_NQR_line_MHz": 6.32}, "B1": {"Vzz_1e21_V_per_m2": -0.13, "asymmetry": 0.0, "Vzz_axis": "along c", "isotope": "11B", "quadrupole_coupling_size_MHz": 0.13, "highest_NQR_line_MHz": 0.065}, "B2": {"Vzz_1e21_V_per_m2": -0.35, "asymmetry": 0.0, "Vzz_axis": "along c", "isotope": "11B", "quadrupole_coupling_size_MHz": 0.343, "highest_NQR_line_MHz": 0.172}}}, "ground_state": {"method": "r²SCAN", "program": "our DFT code", "energy_above_hull_meV_per_atom": 26, "magnetic_order_without_4f_moments": "ferromagnetic", "kind_of_order_is_decided_in_this_method": false}, "notes_on_the_results": {"notes": ["In 10²¹ V/m², Vzz comes out as +11.3 (asymmetry 0.00) at Er1, +30.2 (asymmetry 0.00) at Er2 and +19.9 (asymmetry 0.00) at Er3. That isn't given as a value, since the 4f electrons are frozen as a round shell, which leaves out their own gradient.", "By Löwdin's projections, B1's p orbital along the axis of Vzz holds 0.91 electrons, and the two across it 0.93 each on average; B2's p orbital along the axis of Vzz holds 0.97 electrons, and the two across it 0.92 each on average. These counts move charge from anions to cations, so they compare only between sites with like neighbours, and to about 0.03 electron. In our tests an imbalance of under 0.2 electron followed the gradient poorly.", "At Co1, Co2 and Co3, a coarser mesh of k-points may change the gradient by up to a quarter, or by 0.04 × 10²¹ V/m² where it is small.", "The remaining notes are on the crystal's structure and ground state.", "The magnetic order is undecided, since the lowest states are too close to rank with confidence."]}, "run_times": {"this_property": ["Our DFT code, r²SCAN single point with electric field gradients, 2 runs (24 atoms, spin-polarised): 53 s (400 k-points) and 74 s (845 k-points) on 16 vCPUs (AMD EPYC).", "Our DFT code, r²SCAN single point (24 atoms, 400 k-points, spin-polarised): 48 s on 16 vCPUs (AMD EPYC).", "Together these used 47 vCPU-minutes."]}}